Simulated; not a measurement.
{"title": "Electromigration: the electrons' wind on Al as it jumps into a vacancy of Os2Al3", "method": "Plane-wave PAW DFT, at 570 eV with a Fermi–Dirac smearing of 0.1 eV and no spin–orbit coupling, in a cell of 125 sites at the cold lattice. r²SCAN relaxed this named jump's ends, from shaken starts, and its path, by a nudged elastic band of five images that also tried three routes to the side, and searched its start and top for lower electronic states. Other routes through the crystal weren't searched here. On a spline through that band, and with no further relaxation, 9 images (half of them by symmetry) gave self-consistent Hamiltonians on 4×4×4 k-points, which the program projected on s, p and d orbitals on 2×2×2. The highest energy is that of a parabola through the top three. The wind is from our own script, and not from that program. It sets each Hamiltonian into the infinite crystal, solves for the scattered waves at the Fermi level (broadened by 0.06 eV) to all orders, fills them as a current would with one relaxation time for all, and sums their work on the atom and its yielding neighbours. Between images it interpolates the Hamiltonians by a cubic, and takes more points of that wherever the force peaks. PBEsol, RPBE and LAK take the same path, scaled to each one's own volume of the crystal, and start from the same spin state. This is a jump in the bulk, whereas atoms in a thin line mostly move along its boundaries and faces. LAK's energies aren't given.", "our tests": "From cells of 64 sites to ones of 108 or 125, r²SCAN's K changed by 1 to 11% for the own atoms of Al, Cu and Mo, by 9 µΩ·cm (over half of a value near zero) for Rh's, and by 40% for Ni in NiAl. From about 100 sites to twice as many, it changed by 7% for that jump and by 4% for one of Al in CuAl2. Twice as many images changed it by 2% or less for Mn in Cu and Nb in Al3Nb, by 3 and 12 µΩ·cm (17% and nearly all, of values near zero) for Ir in IrAl and Rh in RhSi, and by 6 to 48% for Co in Cu, Rh, Ir, W and Co2Si, whose electronic state seems to switch on the way. A band of 11 images changed it by at most 5% in five crooked jumps, and twice the broadening raised Mo's by 11%. On unrelaxed jumps in PBEsol, a rough second route through the program's own linear response gave the force at the top within about 15% in Cu and Al and 35% in Mo. The single relaxation time is untested, and matters most where electrons and holes nearly cancel.", "lab check": "This method missed its lab check. Against 14 firmly measured effective charges times resistivities, nearly all in noble or simple metals, the main method had the wrong sign in 1 (sodium, whose cold cell distorted), and erred by a factor of 1.7 on average, with a wrong sign counted as tenfold. Against 14 less certain ones it had the wrong sign in 4, and the factor was 3.3. In transition metals its sign was wrong in 3 of 4. Most measurements include the direct force, and laboratories differ severalfold. We found none for Ru, Mo, Rh, Ir, W or a compound.", "host": {"formula": "Os2Al3", "structure": "Os2Al3 type", "space group": "I4/mmm (139)", "a, b and c in r²SCAN, Å": [3.105, 3.105, 14.18]}, "jump": {"sites": "from the Al site 4e to another", "length, Å": 2.68, "in units of a, b and c": [-0.5, -0.5, 0.11], "its path, in r²SCAN": "With its copies this jump leads only within layers. By itself it then carries matter only that way, so K along the jump needn't be that of the drift."}, "result": {"about": "K is the current's work over the whole jump, divided by the jump's length, the charge e and the current density. It's negative where the atom is pushed along the electrons' flow, towards the anode, and K over the metal's resistivity is the wind's part of this jump's effective charge Z*. The field's direct force isn't in it. An element's measured Z* combines all the jumps that carry it through the crystal, and a solute's also has the flow of vacancies around it.", "the wind's coefficient K, in µΩ·cm, for a current along the jump": {"r²SCAN": -145, "PBEsol": -119, "RPBE": -126, "LAK": -151}, "K with the Fermi level 0.05 eV lower and higher, in r²SCAN": [-115, -154], "direction": "As calculated, with the current along the jump, the wind pushes it along the electrons' flow in each method, and their range is 24% of their mean. K's real sign may be the opposite, since this method often had the wrong sign against the few, uncertain measurements in transition metals.", "K for other currents, over the jump's length in their direction, in r²SCAN": {"along c": -313, "across c": -63}, "the size of its mean force at 10 MA/cm², in r²SCAN, eV/µm": 0.14, "the highest energy over the start, with no current, eV": {"r²SCAN": 0.99, "PBEsol": 0.9, "RPBE": 0.87}, "rates": {"about": "The common logarithm of (kT/h) exp(−E/kT), per second, for this jump once the vacancy is there, with the highest energy as E. The prefactor is assumed, so it may be a power of ten or two off. In our tests, larger cells changed such barriers by up to 7%, or by up to about 2.5 powers of ten at 105 °C.", "105 °C": {"r²SCAN": -0.3, "PBEsol": 0.9, "RPBE": 1.3}, "400 °C": {"r²SCAN": 5.7, "PBEsol": 6.4, "RPBE": 6.6}}}, "along the path, in r²SCAN": {"the atom's progress along the jump at each image, Å": [0.14, 0.42, 0.72, 1.03, 1.34, 1.65, 1.96, 2.26, 2.54], "energy at each image, eV": [0.0, 0.16, 0.51, 0.85, 0.99, 0.85, 0.51, 0.16, 0.0], "K in each stretch between images, µΩ·cm": [-120, -198, -185, -144, -143, -186, -198, -120], "its nearest atoms in r²SCAN, Å": {"at the start": ["2 Os at 2.53", "1 Os at 2.56", "1 Os at 2.64", "2 Al at 2.66", "1 Al at 2.72", "1 Os at 2.77", "1 Al at 2.85", "2 Al at 2.91"], "at the top": ["2 Os at 2.45", "4 Al at 2.59"]}, "the whole defect's resistivity, µΩ·cm per at.%": {"by our script, with Ziman's formula, along the jump": {"at the start": 61.4, "at the middle image": 49.8}}}, "series": ["The electrons' wind on the host atoms in conductors for wiring"], "structures, in r²SCAN": {"crystal": {"primitive vectors, Å": [[0.0, -3.1052, 0.0], [-3.1052, 0.0, 0.0], [1.5526, -1.5526, -7.09]], "atoms, Å": ["Al 0 0 0", "Al -1.5526 -1.5526 -4.3136", "Al 0 -3.1052 -2.7764", "Os -1.5526 -1.5526 -1.513", "Os 0 -3.1052 -5.5769"], "supercell, in primitive vectors": [[2, -2, 1], [-2, -3, -1], [3, 2, -1]]}, "the jump's two sites, Å": [[-1.5526, -1.5526, -4.3136], [-3.1052, -3.1052, -2.7764]], "the atom and its nearest at the start, from its first site": ["Al -0.1 -0.101 0.044", "Os 1.516 -1.554 -1.253", "Os -1.554 1.515 -1.253", "Os -1.555 -1.554 -1.484", "Os 1.528 1.528 -1.24", "Al 1.537 -1.554 1.559", "Al -1.554 1.538 1.558", "Al 1.503 1.503 1.537", "Os -0.053 -0.053 2.816", "Al 0.039 0.039 -2.801", "Al -3.008 -0.1 0.044", "Al -0.101 -3.008 0.044", "Al 3.092 -0.01 0.005", "Al -0.01 3.092 0.005", "Os -0.054 -3.055 2.816", "Os -3.055 -0.052 2.817", "Al -3.008 -3.008 0.044", "Al 0.039 -3.147 -2.802", "Al -3.147 0.039 -2.802", "Os 3.103 -0.003 2.803", "Os -0.003 3.103 2.803"], "the atom and its nearest at the top, from its first site": ["Al -0.776 -0.776 0.769", "Os -1.557 -1.557 -1.423", "Os 0.005 0.004 2.96", "Al -3.131 -0.038 -0.005", "Al 1.578 -1.515 1.542", "Al -0.038 -3.13 -0.005", "Al -1.514 1.578 1.542", "Os -0.056 -3.03 2.741", "Os -1.497 1.477 -1.204", "Os -3.03 -0.056 2.742", "Os 1.477 -1.497 -1.205", "Al -3 -3 0.05", "Al 1.447 1.447 1.488", "Al 0.014 0.014 -2.778", "Al -1.566 -1.567 4.315", "Os -3.074 -3.074 2.814", "Os 1.521 1.522 -1.277", "Al -1.569 -4.654 1.548", "Al -4.654 -1.569 1.548", "Al 3.101 0.016 -0.011", "Al 0.016 3.102 -0.011"]}, "run_times": ["r²SCAN relaxation of the perfect crystal (5 atoms): 32 s on 8 vCPUs (Intel Xeon).", "r²SCAN relaxations and nudged elastic band in the DFT code (124 atoms): 2,767 s on 16 vCPUs (AMD EPYC).", "r²SCAN single points along a jump, with their models in local orbitals, in the DFT code (124 atoms): 2,516 s on 32 vCPUs (Intel Xeon).", "PBEsol stresses of the perfect crystal, for its volume, in the DFT code (5 atoms): 23 s on 8 vCPUs (AMD EPYC).", "PBEsol single points along a jump, with their models in local orbitals, in the DFT code (124 atoms): 2,256 s on 32 vCPUs (Intel Xeon).", "RPBE stresses of the perfect crystal, for its volume, in the DFT code (5 atoms): 23 s on 8 vCPUs (AMD EPYC).", "RPBE single points along a jump, with their models in local orbitals, in the DFT code (124 atoms): 1,021 s on 32 vCPUs (AMD EPYC).", "LAK stresses of the perfect crystal, for its volume, in the DFT code (5 atoms): 58 s on 8 vCPUs (AMD EPYC).", "LAK single points along a jump, with their models in local orbitals, in the DFT code (124 atoms): 1,134 s on 32 vCPUs (AMD EPYC).", "r²SCAN residual resistivity in the DFT code (124 atoms): 331 s on 16 vCPUs (Intel Xeon 6975P-C)."]}